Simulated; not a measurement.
{"formula": "Cs3NpPu3Te8", "space_group": "R-3m", "property": "electric field gradients and quadrupole couplings", "method": {"name": "r²SCAN+rVV10", "program": "dft", "known_error": "In our tests on 74 crystals, none a known magnet or with a U, 83 quadrupole couplings lay typically 10% from the measured ones, but small ones can be far off, and in four salts with nearly degenerate d orbitals Fe's Mössbauer splittings were mostly 1.6 to 3 times too large."}, "notes": ["The gradients are for atoms at rest. Vzz is the tensor's principal value of largest size. A coupling is the size of eQVzz/h, for the isotope's tabulated quadrupole moment Q (Stone, IAEA, INDC(NDS)-0833, 2021). A site's number counts its element's sites in the structure's order.", "Spin–orbit coupling is left out, which can move the gradients at and beside Np, Pu and Te. In our tests it moved some heavy elements' by next to nothing, and Bi's in Bi₂Se₃ by over half.", "The gradients are those of the magnetic state, whose order, uneven filling of the orbitals or slight distortion can give a site a gradient or an asymmetry that the structure's symmetry forbids. Where it makes a site's atoms differ, the largest is given. An NQR line leaves out the hyperfine field of that order, which would split it.", "The remaining notes are on the crystal's structure and ground state.", "A partly filled 5f shell has several states in r²SCAN, and a calculation can end in one that is up to 0.1 eV per atom above the lowest, with another gap and another ranking of the magnetic orders.", "The ground state's moments on neptunium and plutonium are the spins alone, without the orbital moments that spin–orbit coupling brings. The real moments on neptunium and plutonium, and their order, may be quite different, or they may vanish.", "With spin–orbit coupling a gap in r²SCAN+rVV10 is usually too narrow, so it needn't be nearer the real one than the gap without.", "r²SCAN+rVV10 can choose the wrong magnetic order, or give one to a crystal that really has none."], "caution": "The crystal's structure or ground state is in some doubt; see the notes after the results.", "structure": {"cell": {"a": 9.062, "c": 26.981}, "sites": [["Cs", "9d", 0.5, 0, 0.5], ["Np", "3a", 0, 0, 0], ["Pu", "9e", 0.5, 0, 0], ["Te", "6c", 0, 0, 0.2692], ["Te", "18h", 0.1632, 0.8368, 0.0635]], "relaxed_in": "r²SCAN+rVV10", "starting_structure": "a calculated one from the Alexandria database"}, "values": {"sites": {"Cs": {"Vzz_1e21_V_per_m2": -8.78, "asymmetry": 0.48, "Vzz_axis": "along c", "isotope": "133Cs", "quadrupole_coupling_size_MHz": 0.728, "highest_NQR_line_MHz": 0.152}, "Np": {"Vzz_1e21_V_per_m2": null}, "Pu": {"Vzz_1e21_V_per_m2": null}, "Te1": {"Vzz_1e21_V_per_m2": 0.87, "asymmetry": 0.0}, "Te2": {"Vzz_1e21_V_per_m2": -2.15, "asymmetry": 0.79}}}, "ground_state": {"method": "r²SCAN+rVV10", "program": "dft", "energy_above_hull_meV_per_atom": 37, "magnetic_order": "ferromagnetic", "kind_of_order_is_decided_in_this_method": false}, "notes_on_the_results": {"notes": ["In 10²¹ V/m², Vzz comes out as −5.5 (asymmetry 0.00) at Np and +9.7 (asymmetry 0.80) at Pu. That isn't given as a value, since the f shell may be partly filled, and this calculation can't be relied on for which of its orbitals are filled.", "The remaining notes are on the crystal's structure and ground state.", "The magnetic order is undecided, since the lowest states are too close to rank with confidence.", "The magnetic order is in doubt, since the runs that ranked the orders may have filled the orbitals differently.", "In r²SCAN+rVV10, a gap as narrow as this crystal's is often half the real one, or less."]}, "run_times": {"this_property": ["r²SCAN+rVV10 single point with electric field gradients (15 atoms, 4×4×4 k-mesh, spin-polarised): 2.7 min on 16 vCPUs (Intel Xeon)."]}}